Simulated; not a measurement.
{"series": "Loss of an alkene from X in PH2X, in the gas", "what_changes": "the ligand X", "about": "These values are gathered from the members' own records, and the series may have further members that aren't given here. A pair of members is compared in the methods that have both. The methods disagree on it if two put it in opposite orders, each by more than any stated margin, and it's otherwise too close to tell if one is within that margin. Signs are counted likewise. A percentage is null where the mean size is within the margin. Agreement between methods doesn't show that they're right.", "quantities": [{"quantity": "the reaction's enthalpy at 298 K, in kJ/mol", "methods_and_checks": ["Single points, in Gaussian bases, on PBE0-D3(BJ) structures, with shared vibrational and spin–orbit terms. CCSD(T) is in a triple-zeta basis, with MP2's correction to quadruple zeta. A member may never have been made. The check that follows covers only the members that are marked as within it. On 16 measured enthalpies of reductive elimination (of H2, CH4, SiH4 or a halogen, mostly from groups 13 and 14), ωB97M-V is off by a mean of 11 kJ/mol (3.7%), and passes the marks that were set beforehand."], "members": [{"member": "PH2(NHtBu) (X = NHtBu, tert-butylamido)", "ωB97M-V": 70.7, "PBE0-D3(BJ)": 77.4, "r²SCAN-D4": 70.9, "ωB97M(2)": 74.4, "CCSD(T)": 71.5}, {"member": "PH2(NEtMe) (X = NEtMe, ethylmethylamido)", "ωB97M-V": 77.4, "PBE0-D3(BJ)": 90.8, "r²SCAN-D4": 82.4, "ωB97M(2)": 80.3, "CCSD(T)": 75.1}, {"member": "PH2(NEt2) (X = NEt2, diethylamido)", "ωB97M-V": 72.6, "PBE0-D3(BJ)": 85.7, "r²SCAN-D4": 76.7, "ωB97M(2)": 75.2, "CCSD(T)": 70.4}, {"member": "PH2(NiPr2) (X = NiPr2, diisopropylamido)", "ωB97M-V": 63.2, "PBE0-D3(BJ)": 72.3, "r²SCAN-D4": 62.8, "ωB97M(2)": 65.4, "CCSD(T)": 61.7}, {"member": "PH2(OEt) (X = OEt, ethoxo)", "ωB97M-V": 71.9, "PBE0-D3(BJ)": 83.6, "r²SCAN-D4": 77.6, "ωB97M(2)": 74.4, "CCSD(T)": 67.3}, {"member": "PH2(OiPr) (X = OiPr, isopropoxo)", "ωB97M-V": 73.3, "PBE0-D3(BJ)": 81.2, "r²SCAN-D4": 76.6, "ωB97M(2)": 76.3, "CCSD(T)": 70.6}, {"member": "PH2(OtBu) (X = OtBu, tert-butoxo)", "ωB97M-V": 67.8, "PBE0-D3(BJ)": 71.9, "r²SCAN-D4": 69.2, "ωB97M(2)": 70.5, "CCSD(T)": 66.1}], "agreement": {"margin": 4.0, "all methods": {"on_each_member's_sign": {"agree": 7, "disagree": 0}, "on_each_pair's_order": {"agree": 10, "disagree": 1, "too_close_to_tell": 10}}, "PBE0-D3(BJ) against ωB97M-V": {"on_each_member's_sign": {"agree": 7, "disagree": 0}, "on_each_pair's_order": {"agree": 13, "disagree": 0, "too_close_to_tell": 8}, "mean_difference": 9.43, "mean_absolute_difference_as_percent_of_the_mean_size": 13.3, "mean_absolute_difference_in_changes_between_members_as_percent_of_their_mean_size": 80.2}, "r²SCAN-D4 against ωB97M-V": {"on_each_member's_sign": {"agree": 7, "disagree": 0}, "on_each_pair's_order": {"agree": 14, "disagree": 0, "too_close_to_tell": 7}, "mean_difference": 2.76, "mean_absolute_difference_as_percent_of_the_mean_size": 4.0, "mean_absolute_difference_in_changes_between_members_as_percent_of_their_mean_size": 55.1}, "ωB97M(2) against ωB97M-V": {"on_each_member's_sign": {"agree": 7, "disagree": 0}, "on_each_pair's_order": {"agree": 12, "disagree": 0, "too_close_to_tell": 9}, "mean_difference": 2.8, "mean_absolute_difference_as_percent_of_the_mean_size": 3.9, "mean_absolute_difference_in_changes_between_members_as_percent_of_their_mean_size": 10.5}, "CCSD(T) against ωB97M-V": {"on_each_member's_sign": {"agree": 7, "disagree": 0}, "on_each_pair's_order": {"agree": 12, "disagree": 0, "too_close_to_tell": 9}, "mean_difference": -2.03, "mean_absolute_difference_as_percent_of_the_mean_size": 3.2, "mean_absolute_difference_in_changes_between_members_as_percent_of_their_mean_size": 34.6}}}, {"quantity": "the saddle point's enthalpy over the separate reactants at 298 K, in kJ/mol", "methods_and_checks": ["Single points, in Gaussian bases, on PBE0-D3(BJ) structures, with shared vibrational and spin–orbit terms. CCSD(T) is in a triple-zeta basis, with MP2's correction to quadruple zeta. A member may never have been made. The check that follows covers only the members that are marked as within it. A check on 9 measured activation energies (of β-hydride elimination from alkyls of B, Al and Ga, and of the decay of SiH4, Si2H6 and GeH4) missed its marks, as only 5 gave a saddle in PBE0. With ωB97M-V added for such saddles, 9 of the same cases give one, and ωB97M-V is off by a mean of 10 kJ/mol (6.3%), and most on Si2H6, whose saddle lies under its products. Its changes between like molecules are 83% off, and too few are clear for a verdict."], "members": [{"member": "PH2(NHtBu) (X = NHtBu, tert-butylamido)", "ωB97M-V": 296.2, "PBE0-D3(BJ)": 280.1, "r²SCAN-D4": 259.9, "ωB97M(2)": 298.8, "CCSD(T)": 296.9}, {"member": "PH2(NEtMe) (X = NEtMe, ethylmethylamido)", "ωB97M-V": 288.0, "PBE0-D3(BJ)": 279.8, "r²SCAN-D4": 269.8, "ωB97M(2)": 287.6, "CCSD(T)": 285.2}, {"member": "PH2(NEt2) (X = NEt2, diethylamido)", "ωB97M-V": 285.3, "PBE0-D3(BJ)": 277.9, "r²SCAN-D4": 268.4, "ωB97M(2)": 285.5, "CCSD(T)": 283.4}, {"member": "PH2(NiPr2) (X = NiPr2, diisopropylamido)", "ωB97M-V": 282.4, "PBE0-D3(BJ)": 274.2, "r²SCAN-D4": 261.6, "ωB97M(2)": 282.0, "CCSD(T)": 279.7}, {"member": "PH2(OEt) (X = OEt, ethoxo)", "ωB97M-V": 263.3, "PBE0-D3(BJ)": 252.8, "r²SCAN-D4": 232.8, "ωB97M(2)": 265.3, "CCSD(T)": 265.6}, {"member": "PH2(OiPr) (X = OiPr, isopropoxo)", "ωB97M-V": 245.3, "PBE0-D3(BJ)": 232.2, "r²SCAN-D4": 211.8, "ωB97M(2)": 248.1, "CCSD(T)": 250.0}, {"member": "PH2(OtBu) (X = OtBu, tert-butoxo)", "ωB97M-V": 224.4, "PBE0-D3(BJ)": 209.2, "r²SCAN-D4": 188.6, "ωB97M(2)": 227.8, "CCSD(T)": 231.6}], "agreement": {"margin": 4.0, "all methods": {"on_each_member's_sign": {"agree": 7, "disagree": 0}, "on_each_pair's_order": {"agree": 16, "disagree": 2, "too_close_to_tell": 3}}, "PBE0-D3(BJ) against ωB97M-V": {"on_each_member's_sign": {"agree": 7, "disagree": 0}, "on_each_pair's_order": {"agree": 17, "disagree": 0, "too_close_to_tell": 4}, "mean_difference": -11.2, "mean_absolute_difference_as_percent_of_the_mean_size": 4.2, "mean_absolute_difference_in_changes_between_members_as_percent_of_their_mean_size": 13.9}, "r²SCAN-D4 against ωB97M-V": {"on_each_member's_sign": {"agree": 7, "disagree": 0}, "on_each_pair's_order": {"agree": 16, "disagree": 2, "too_close_to_tell": 3}, "mean_difference": -27.4, "mean_absolute_difference_as_percent_of_the_mean_size": 10.2, "mean_absolute_difference_in_changes_between_members_as_percent_of_their_mean_size": 32.9}, "ωB97M(2) against ωB97M-V": {"on_each_member's_sign": {"agree": 7, "disagree": 0}, "on_each_pair's_order": {"agree": 19, "disagree": 0, "too_close_to_tell": 2}, "mean_difference": 1.46, "mean_absolute_difference_as_percent_of_the_mean_size": 0.6, "mean_absolute_difference_in_changes_between_members_as_percent_of_their_mean_size": 6.3}, "CCSD(T) against ωB97M-V": {"on_each_member's_sign": {"agree": 7, "disagree": 0}, "on_each_pair's_order": {"agree": 19, "disagree": 0, "too_close_to_tell": 2}, "mean_difference": 1.07, "mean_absolute_difference_as_percent_of_the_mean_size": 1.2, "mean_absolute_difference_in_changes_between_members_as_percent_of_their_mean_size": 15.2}}}]}